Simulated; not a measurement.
{"formula": "Zr4AlN2", "space_group": "Cmcm", "property": "optical response and colour of a metal", "method": {"name": "r²SCAN", "program": "dft", "known_error": "In our tests on 21 metals, its reflectance near 633 nm missed the measured one by 4 percentage points in the median, but by 19 to 28 in copper, TiN and AuAl₂, and in an earlier test by 38 in VN."}, "notes": ["The spectrum is that of independent particles, without local fields or spin–orbit coupling. The free electrons' damping isn't calculated, but taken as 0.1 eV. The transitions between bands are smeared by 0.1 eV, and their lifetimes, which would smooth peaks and dips, are left out.", "A reflectance is a flat surface's at normal incidence, and the colour is that of its mirror reflection in daylight. They and ε are means over polarisations. The film is free-standing and has that mean ε, and the sunlight is AM1.5G. The sphere is far smaller than the wavelength, and a value for a range is a mean over photon energy.", "The lowest plasmon is taken as the first energy at which ε₁ rises through zero with an ε₂ under 2, or under 5 if that zero is sharp. The strongest peak of energy loss can lie far higher. Over 8 eV ε₁ often grazes zero, so the plasmon can be many eV wide, and another zero could have counted. Its energy hasn't been tested against measurement."], "values": {"unscreened_plasma_energy_of_free_electrons_eV": 3.27, "least_unscreened_plasma_energy_over_polarisations_eV": 2.18, "polarisation_of_plasmon_and_onset": "along a", "lowest_plasmon_eV": 15.66, "interband_onset_eV": null, "reflectance_percent": {"450 nm": 47, "550 nm": 48, "633 nm": 50, "650 nm": 50}, "permittivity_at_633_nm": {"ε1": 1.5, "ε2": 17}, "interband_ε2": {"0.5 eV": 43, "0.75 eV": 35, "1 eV": 28, "1.25 eV": 24, "1.5 eV": 24, "2 eV": 17, "3 eV": 13, "5 eV": 7.5}, "colour_CIELAB": {"L*": 75, "a*": 0, "b*": 1, "C*": 1}, "sunlight_absorbed_by_an_opaque_piece_percent": 46, "daylight_through_a_10_nm_film_percent": 27, "width_of_hyperbolic_range_eV": 0.0, "absorption_of_a_small_sphere_in_water_um2_per_um3": {"400 to 700 nm": 16, "700 to 1350 nm": 5.7}, "mean_interband_ε2_from_800_to_2500_nm": 30}, "structure": {"cell": {"a": 3.366, "b": 11.265, "c": 11.694}, "sites": [["Zr", "4a", 0, 0, 0], ["Zr", "4c", 0, 0.4178, 0.25], ["Zr", "8f", 0, 0.2617, 0.6041], ["Al", "4c", 0, 0.1092, 0.25], ["N", "8f", 0, 0.3671, 0.061]], "relaxed_in": "r²SCAN", "starting_structure": "a calculated one from the Alexandria database"}, "ground_state": {"method": "r²SCAN", "program": "dft", "energy_above_hull_meV_per_atom": 48, "magnetic_order": "none"}, "notes_on_the_results": {"notes": ["The free electrons' plasma energy is 3.27 eV (4.6 along a, 2.2 along b and 2.5 along c). The plasmon is given for light polarised along a, where the crystal conducts best. That polarisation's ε₁ first rises through zero at 1.20 eV, but with an ε₂ of 22 that is too damped to count as a plasmon. The lowest zero that is sharp, or has little loss, is the plasmon at 15.66 eV.", "For light polarised along a, the ε₂ of the transitions between bands is already over 1 at 0.3 eV, the lowest energy that is looked at, so no onset is given. A clear window, in which it stays under 1 just above the plasmon, is looked for only where the plasmon lies under 5 eV.", "At 633 nm, by axis, ε is −0.20 + 17i along a, 3.1 + 17i along b and 1.6 + 18i along c. Depending on the polarisation, it reflects 51% along a, 48% along b and 50% along c, a contrast of 3 points.", "The absorption of a small sphere of it in water has no strong, clear peak between 0.5 and 5 eV, but rises to 54 μm² per μm³ by 5 eV. The sphere's plasmon needs ε₁ near −3.5 and a small ε₂.", "From 2.46 eV to 4.10 eV, ε₁ is negative for one polarisation and positive for another, and that is the widest of several such stretches. But to count as hyperbolic it has to be larger in size than ε₂ in both, and no such range is 0.05 eV wide. Within that stretch it comes nearest at 3.90 eV, where ε is −0.89 + 8.1i along a, 1.0 + 9.4i along b and 0.43 + 7.7i along c."]}, "run_times": {"this_property": ["r²SCAN single point with independent-particle optics (14 atoms, 324 k-points, 107 empty bands): 38 min on 4 vCPUs (AMD EPYC)."]}}